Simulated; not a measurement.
{"formula": "CaMgSc4O8", "space_group": "R3m", "property": "electric field gradients and quadrupole couplings", "method": {"name": "r²SCAN", "program": "dft", "known_error": "In our tests on 74 crystals, 83 quadrupole couplings of various elements lay typically 10% from the measured ones, and within 25% four times in five, though small ones can be far off."}, "notes": ["The gradients are for atoms at rest. Vzz is the tensor's principal value of largest size. A coupling is the size of eQVzz/h, for the isotope's tabulated quadrupole moment Q (Stone, IAEA, INDC(NDS)-0833, 2021). A site's number counts its element's sites in the structure's order.", "The remaining notes are on the crystal's structure and ground state.", "The gap in r²SCAN is typically 20 to 30% too narrow, by our tests."], "caution": "Some of these results are doubtful; see the notes after them.", "structure": {"cell": {"a": 6.263, "c": 15.545}, "sites": [["Ca", "3a", 0, 0, 0], ["Mg", "3a", 0, 0, 0.3803], ["Sc", "3a", 0, 0, 0.6207], ["Sc", "9b", 0.1692, 0.8308, 0.832], ["O", "3a", 0, 0, 0.2423], ["O", "3a", 0, 0, 0.7562], ["O", "9b", 0.1599, 0.8401, 0.0936], ["O", "9b", 0.1717, 0.8283, 0.5741]], "relaxed_in": "r²SCAN", "starting_structure": "a calculated one from the Alexandria database"}, "values": {"sites": {"Ca": {"Vzz_1e21_V_per_m2": -1.6, "asymmetry": 0.0, "isotope": "43Ca", "quadrupole_coupling_size_MHz": 1.58, "highest_NQR_line_MHz": 0.338}, "Mg": {"Vzz_1e21_V_per_m2": 0.63, "asymmetry": 0.0, "isotope": "25Mg", "quadrupole_coupling_size_MHz": 3.02, "highest_NQR_line_MHz": 0.905}, "Sc1": {"Vzz_1e21_V_per_m2": 0.28, "asymmetry": 0.0, "Vzz_axis": "along c (towards a neighbouring O)", "isotope": "45Sc", "quadrupole_coupling_size_MHz": 1.47, "highest_NQR_line_MHz": 0.316}, "Sc2": {"Vzz_1e21_V_per_m2": 2.11, "asymmetry": 0.68, "Vzz_axis": "at 79° to its shortest bond (to O)", "isotope": "45Sc", "quadrupole_coupling_size_MHz": 11.2, "highest_NQR_line_MHz": 2.28}, "O1": {"Vzz_1e21_V_per_m2": 1.92, "asymmetry": 0.0, "isotope": "17O", "quadrupole_coupling_size_MHz": 1.19, "highest_NQR_line_MHz": 0.357}, "O2": {"Vzz_1e21_V_per_m2": 1.3, "asymmetry": 0.0, "isotope": "17O", "quadrupole_coupling_size_MHz": 0.804, "highest_NQR_line_MHz": 0.241}, "O3": {"Vzz_1e21_V_per_m2": 2.03, "asymmetry": 0.96, "isotope": "17O", "quadrupole_coupling_size_MHz": 1.26, "highest_NQR_line_MHz": 0.335}, "O4": {"Vzz_1e21_V_per_m2": -1.8, "asymmetry": 0.58, "isotope": "17O", "quadrupole_coupling_size_MHz": 1.12, "highest_NQR_line_MHz": 0.316}}}, "ground_state": {"method": "r²SCAN", "program": "dft", "energy_above_hull_meV_per_atom": 99, "magnetic_order": "none"}, "notes_on_the_results": {"notes": ["Where the asymmetry is near 1, Vzz's sign and axis say little."]}, "run_times": {"this_property": ["r²SCAN single point with electric field gradients (14 atoms, 6×6×6 k-mesh): 11 s on 4 vCPUs (AMD EPYC)."]}}